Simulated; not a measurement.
{"formula": "InAl3P4", "space_group": "P-43m", "property": "Bader charges", "method": {"name": "r²SCAN, with Bader's analysis of the density", "program": "our DFT code", "known_error": "In our tests on over 100 crystals, our DFT code's and VASP's mean charges of an element differed by 0.01 e in the median, and by about 0.3 e at most, in perchlorates, where our DFT code's match a calculation with all the electrons."}, "notes": ["A Bader charge is not an oxidation state: in a salt it's usually smaller, and in an alloy it also counts how the atoms share the space.", "Our own script averages the atoms' charges, and gives any maximum of the density on a bond between two like atoms of a non-metal or metalloid to those atoms.", "The remaining notes are on the crystal's structure and ground state.", "The gap in r²SCAN is typically 20 to 30% too narrow, by our tests."], "structure": {"cell": {"a": 5.58}, "sites": [["In", "1a", 0, 0, 0], ["Al", "3c", 0, 0.5, 0.5], ["P", "4e", 0.261, 0.261, 0.261]], "relaxed_in": "r²SCAN", "starting_structure": "an ordered model of a disordered alloy, made by putting other elements into a structure from the Materials Project or the Crystallography Open Database and relaxing it with the learned potential PET-OMat"}, "values": {"mean_charges_e": {"In": 0.94, "Al": 2.18, "P": -1.87}, "mean_basin_volumes_Å3": {"In": 20.4, "Al": 6.5, "P": 33.5}}, "ground_state": {"method": "r²SCAN", "program": "our DFT code", "energy_above_hull_meV_per_atom": 12, "magnetic_order": "none"}, "run_times": {"this_property": ["Our DFT code, r²SCAN single point with Bader charges (8 atoms, 256 k-points): 8 s on 4 vCPUs (AMD EPYC)."]}}